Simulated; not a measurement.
{"formula": "Rh2MnGe", "space_group": "I4/mmm", "property": "relaxed structure and ground state", "method": {"name": "PBEsol", "program": "dft", "in_general": "The crystal is relaxed with density functional theory in a plane-wave PAW code, using PBEsol, a GGA functional, with spin. DFT starts from a learned potential's guess (PET-MAD or PET-OMat) where that lies near the starting structure, and from the starting structure too where the guess goes far. A few collinear magnetic orders are tried wherever a moment survives, and the relaxation keeps the starting symmetry unless such an order lowers it. All this is at 0 K, for perfectly ordered crystals, without zero-point energy, spin–orbit coupling, a Hubbard U or long-range dispersion forces."}, "values": {"volume_Å3_per_atom": 13.36, "density_g_per_cm3": 10.36, "formation_energy_eV_per_atom": -0.416, "band_gap_eV": 0.0, "magnetic_order": "antiferromagnetic", "net_spin_moment_μB_per_formula_unit": 0.0, "largest_atomic_spin_moment_μB": 3.43}, "structure": {"cell": {"a": 3.983, "c": 6.739}, "sites": [["Rh", "4d", 0, 0.5, 0.25], ["Mn", "2a", 0, 0, 0], ["Ge", "2b", 0, 0, 0.5]], "relaxed_in": "PBEsol", "starting_structure": "a calculated one from the Materials Project", "before_relaxation": {"space_group": "Fm-3m", "cell": {"a": 6.041}, "sites": [["Rh", "8c", 0.25, 0.25, 0.25], ["Mn", "4a", 0, 0, 0], ["Ge", "4b", 0.5, 0.5, 0.5]]}}, "notes_on_the_results": {"notes": ["Relaxed Rh₂MnGe: space group I4/mmm, 4 atoms in the primitive cell, 13.36 Å³ per atom, 10.36 g/cm³", "The crystal began in space group Fm-3m with 4 atoms in the primitive cell, and lost some of that symmetry.", "Neighbours: Rh has 4 Mn at 2.61 Å, 4 Ge at 2.61 Å and 4 Rh at 2.82 Å [cuboctahedron]. Mn has 8 Rh at 2.61 Å and 4 Ge at 2.82 Å [cuboctahedron]. Ge has 8 Rh at 2.61 Å and 4 Mn at 2.82 Å [cuboctahedron]. The shortest Mn–Mn distance is 3.98 Å and Ge–Ge 3.98 Å.", "Formation energy: −0.416 eV per atom, from fcc Rh (space group Fm-3m), α-Mn (space group I-43m, taken as ferrimagnetic, unlike the real metal) and Ge (space group Fd-3m).", "Magnetism: antiferromagnetic, with no net moment. Spins are parallel out to 3.98 Å, and opposed in all of the Mn–Mn pairs at 4.39 Å and in none at 5.63 Å. The spins form alternating (001) layers, 3.4 Å apart. In the usual cubic axes of the undistorted crystal, they are (100) layers. The moments within atomic spheres, whose radii are about 0.4 of each atom's shortest bond and so grow with it, are Mn ±3.43, Ge ±0.04 μB.", "This is the lowest state found from six collinear starts. On the structure to which parallel spins first relaxed, rougher runs with fewer k-points give the states these energies in meV per Mn, by the share of Mn–Mn pairs that are opposed: parallel, 0; 1/4 at 4.24 Å and half at 5.99 Å, +38; 2/3 at 4.24 Å and 1/3 at 5.99 Å, +59; this order (2/3 at 4.24 Å and none at 5.99 Å), +68. With each relaxed and with the full k-points, this state lies 66 meV per Mn below parallel spins. The list leaves out further states, from +78 up.", "This order ends lower than in the list, after a relaxation that strains the crystal by up to 11.7%.", "Parallel spins gain 33 meV per Mn by a distortion that changes the crystal's symmetry, to which an opposed order led, and the comparison allows for that.", "Band gap (PBEsol): none, so it is a metal. Its electrons could fill whole bands, but these overlap the next by at least 0.93 eV. The density of states at the Fermi level, averaged over about 0.1 eV, is 0.27 per eV per atom."]}, "run_times": {"this_calculation": ["PBEsol single point, 11 runs (spin-polarised): from 6 s (4 atoms, 864 k-points, light settings) to 28 s (16 atoms, 216 k-points, light settings) on 4 vCPUs (Intel Xeon), summing to 2.7 min.", "PBEsol relaxation, 5 runs (spin-polarised): from 9 s (4 atoms, 9×9×9 k-mesh, 5 steps) to 51 s (8 atoms, 392 k-points, 9 steps) on 4 vCPUs (Intel Xeon), summing to 2.6 min.", "PBEsol relaxation, 2 runs (8 atoms, 810 k-points, spin-polarised, 5 steps): 12 to 22 s each on 16 vCPUs.", "PBEsol single point (4 atoms, 9×9×9 k-mesh, spin-polarised, light settings): 7 s on 4 vCPUs (Intel Xeon).", "PBEsol single point with band energies (8 atoms, 810 k-points, bands at 205 k-points, spin-polarised): 16 s on 16 vCPUs (AMD EPYC).", "Together these used 35 vCPU-minutes."]}}